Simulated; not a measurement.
{"material": "amorphous Nd₂O₃ on InP", "family": "amorphous insulators on silicon, germanium and other cubic channels", "design": {"channel": "InP", "host": "Nd", "guest": null, "share": 0.4, "nitrogen": 0}, "what": "one periodic stack of amorphous Nd₂O₃ and InP(001), with two interfaces", "formula": "In48Nd52O90P40", "method": "A stack is periodic, with two abrupt interfaces on InP(001), and has no native oxide, interlayer, hydrogen or fixed charge. Both of the channel's faces end in In. The insulator has just enough extra anions to take the electrons of the faces' cut bonds. The insulator was melted and quenched between the faces by the learned potential PET-MAD, with every mass set to 25 u, under restraints that keep the channel whole, its back bonds free of anions, the anions apart and the film unpolarised. Then r²SCAN relaxed it for up to about eight steps at one k-point, with the channel's inner planes held, and lined up the two sides by the potentials at their atoms. The insulator's edges are medians over 6 cells of the glass alone, which PET-MAD quenched and r²SCAN relaxed. They are from PBE0 with 1/ε∞ of exact exchange, in one snapshot of PET-MAD's zero-point and 300 K vibrations. The channel's edges are HSE06's at r²SCAN's lattice, with the valence edge raised as spin–orbit coupling raises r²SCAN's. The code is our DFT code, but for the channel's lattice and spin–orbit shift and the glass's ε∞, which are VASP's.", "check_against_measurements": {"summary": "This method failed its check, against internal photoemission from one group on 12 channels and photoemission from seven groups on silicon. Between channels, a change in the insulator's conduction edge over the channel's valence edge was 0.68 eV off (root mean square), where 0.5 was allowed and predicting no change gives 0.70. A change of insulator was 0.69 eV off for electrons, against 0.64, and 0.87 for holes, against 0.92. Without silica, both were about twice as far off as predicting no change. Against internal photoemission, the conduction edges of insulators other than silica lay 0.5 eV too low on silicon, on average, and 0.5 eV too high on germanium. Barriers for holes were 0.7 eV too high on average, and Al₂O₃'s and HfO₂'s on silicon 0.9 to 2.3 eV too high. Nine of the alloy channels weren't compared, SiGe among them. The channel's gap, which the barrier for electrons subtracts, is unchecked, as are the density, the permittivity and the bonds.", "properties": {}}, "known_limit": "Where our DFT code holds a lanthanide's 4f shell in the core, it uses pslibrary's PAW files with an added f projector. That projector was set by agreement with VASP, so a repeat in VASP isn't wholly independent.", "caveats": ["The potential feels no long-range field, and it sets where the ions near the interface end up, and so the interface's dipole. Melting eight pairs again in r²SCAN moved their mean barriers by up to 0.7 eV, and the standard errors leave that out.", "A stack has a gap if r²SCAN gives it over 0.3 eV at its one k-point. The others are averaged in, and the mean is unsound if they are the majority.", "The learned potential treated Nd as La. DFT has Nd with its 4f shell in the core, so the edges leave out any 4f levels.", "By our own rule, a cell is partly crystallised if its cations' strongest Bragg peak is over half a perfect crystal's. Glassy ones have 0.15 to 0.4 of it, and some lie between.", "The hybrid's gaps of these glasses can miss those of real films by about 2 eV either way. Silica's is 9.9 eV against a measured 8.9 (Afanas'ev and Stesmans, 2000)."], "this_stack": {"electron_barrier_ev": 2.472, "hole_barrier_ev": 1.151, "r2scan_gap_at_one_k_point_ev": 1.64}, "mean_of_all_stacks": {"electron_barrier_ev": 2.23, "hole_barrier_ev": 1.393, "percent_with_a_gap": 100.0}, "partly_crystallised": false, "strongest_bragg_peak_of_the_cations": 0.398, "mean_atom_of_the_channel_faces": {"bonds_to_insulator_anions": 2.0, "bonds_to_insulator_cations": 0.0, "bonds_along_the_face": 0.0, "share_with_under_four_bonds": 0.0}, "largest_force_left_ev_angstrom": 0.16, "quench_ps": 13.8, "structure_from_learned_potential": {"lattice_angstrom": [[11.81, 0.0, 0.0], [0.0, 11.81, 0.0], [0.0, 0.0, 35.733]], "sites_fractional": [["In", 0.0311, 0.0173, 0.4151], ["In", 0.2485, 0.2397, 0.4062], ["In", 0.9878, 0.4909, 0.4116], ["In", 0.2636, 0.7672, 0.421], ["In", 0.4918, 0.9833, 0.4063], ["In", 0.7657, 0.2603, 0.4181], ["In", 0.4773, 0.4506, 0.4147], ["In", 0.7955, 0.7833, 0.4156], ["P", 0.1239, 0.3789, 0.3719], ["P", 0.378, 0.1197, 0.3677], ["P", 0.133, 0.8719, 0.3742], ["P", 0.3768, 0.6194, 0.3795], ["P", 0.6269, 0.3618, 0.3727], ["P", 0.8801, 0.1248, 0.3761], ["P", 0.6393, 0.8695, 0.3724], ["P", 0.8739, 0.6302, 0.3717], ["In", 0.998, 0.2499, 0.3307], ["In", 0.2473, 0.9955, 0.3292], ["In", 0.0029, 0.7527, 0.3307], ["In", 0.2535, 0.5061, 0.3317], ["In", 0.502, 0.2492, 0.3287], ["In", 0.7538, 0.0036, 0.3309], ["In", 0.501, 0.744, 0.3327], ["In", 0.746, 0.4994, 0.3312], ["P", 0.125, 0.125, 0.2892], ["P", 0.375, 0.375, 0.2892], ["P", 0.125, 0.625, 0.2892], ["P", 0.375, 0.875, 0.2892], ["P", 0.625, 0.125, 0.2892], ["P", 0.875, 0.375, 0.2892], ["P", 0.625, 0.625, 0.2892], ["P", 0.875, 0.875, 0.2892], ["In", 0.0, 0.0, 0.2479], ["In", 0.25, 0.25, 0.2479], ["In", 0.0, 0.5, 0.2479], ["In", 0.25, 0.75, 0.2479], ["In", 0.5, 0.0, 0.2479], ["In", 0.75, 0.25, 0.2479], ["In", 0.5, 0.5, 0.2479], ["In", 0.75, 0.75, 0.2479], ["P", 0.125, 0.375, 0.2066], ["P", 0.375, 0.125, 0.2066], ["P", 0.125, 0.875, 0.2066], ["P", 0.375, 0.625, 0.2066], ["P", 0.625, 0.375, 0.2066], ["P", 0.875, 0.125, 0.2066], ["P", 0.625, 0.875, 0.2066], ["P", 0.875, 0.625, 0.2066], ["In", 0.0, 0.25, 0.1652], ["In", 0.25, 0.0, 0.1652], ["In", 0.0, 0.75, 0.1652], ["In", 0.25, 0.5, 0.1652], ["In", 0.5, 0.25, 0.1652], ["In", 0.75, 0.0, 0.1652], ["In", 0.5, 0.75, 0.1652], ["In", 0.75, 0.5, 0.1652], ["P", 0.125, 0.125, 0.1239], ["P", 0.375, 0.375, 0.1239], ["P", 0.125, 0.625, 0.1239], ["P", 0.375, 0.875, 0.1239], ["P", 0.625, 0.125, 0.1239], ["P", 0.875, 0.375, 0.1239], ["P", 0.625, 0.625, 0.1239], ["P", 0.875, 0.875, 0.1239], ["In", 0.9912, 0.0072, 0.0814], ["In", 0.2475, 0.2529, 0.0833], ["In", 0.0001, 0.5004, 0.0813], ["In", 0.2456, 0.7537, 0.0832], ["In", 0.4987, 0.0031, 0.0821], ["In", 0.7518, 0.2476, 0.0812], ["In", 0.5012, 0.5055, 0.0816], ["In", 0.7451, 0.7497, 0.081], ["P", 0.1309, 0.3784, 0.0379], ["P", 0.3701, 0.1294, 0.0412], ["P", 0.1251, 0.8861, 0.042], ["P", 0.3702, 0.6343, 0.0396], ["P", 0.6434, 0.3901, 0.0407], ["P", 0.8601, 0.1164, 0.0334], ["P", 0.6218, 0.8795, 0.0372], ["P", 0.8714, 0.6216, 0.0375], ["In", 0.0085, 0.2402, 0.0005], ["In", 0.2344, 0.0193, 0.9979], ["In", 0.9932, 0.7649, 0.0046], ["In", 0.2792, 0.4833, 0.9976], ["In", 0.4986, 0.2691, 0.0093], ["In", 0.7506, 0.9629, 0.9855], ["In", 0.4623, 0.7924, 0.9995], ["In", 0.7862, 0.4815, 0.9896], ["Nd", 0.4906, 0.5054, 0.9289], ["Nd", 0.6174, 0.7164, 0.6382], ["O", 0.2938, 0.1576, 0.9001], ["O", 0.6256, 0.2033, 0.8907], ["Nd", 0.7771, 0.533, 0.4766], ["O", 0.7717, 0.3865, 0.8345], ["Nd", 0.7406, 0.0409, 0.8699], ["O", 0.1216, 0.6729, 0.8857], ["O", 0.7452, 0.4063, 0.5252], ["Nd", 0.2466, 0.2473, 0.498], ["O", 0.8823, 0.857, 0.9698], ["Nd", 0.1638, 0.979, 0.668], ["O", 0.356, 0.3406, 0.4418], ["O", 0.8425, 0.3107, 0.6634], ["O", 0.147, 0.1343, 0.4417], ["O", 0.8638, 0.392, 0.4365], ["Nd", 0.4375, 0.9584, 0.4989], ["O", 0.8376, 0.9846, 0.7585], ["O", 0.0305, 0.84, 0.8023], ["Nd", 0.9984, 0.3008, 0.82], ["O", 0.1876, 0.3611, 0.8087], ["Nd", 0.8503, 0.7933, 0.8009], ["O", 0.5805, 0.1822, 0.9675], ["O", 0.1046, 0.3123, 0.6437], ["O", 0.9637, 0.3863, 0.5732], ["Nd", 0.4515, 0.6445, 0.8201], ["Nd", 0.0032, 0.7355, 0.494], ["Nd", 0.9772, 0.8161, 0.6124], ["O", 0.196, 0.7093, 0.4708], ["Nd", 0.2844, 0.3195, 0.8651], ["O", 0.5342, 0.9794, 0.8711], ["O", 0.4838, 0.8173, 0.7822], ["Nd", 0.2937, 0.3172, 0.6621], ["Nd", 0.9761, 0.6592, 0.7005], ["O", 0.0748, 0.8109, 0.5501], ["Nd", 0.2608, 0.7447, 0.9315], ["O", 0.4775, 0.7039, 0.9489], ["Nd", 0.7469, 0.2471, 0.9407], ["O", 0.3769, 0.8899, 0.4386], ["O", 0.0915, 0.2056, 0.5355], ["O", 0.1091, 0.9155, 0.8999], ["Nd", 0.789, 0.4842, 0.7734], ["O", 0.7371, 0.7471, 0.4688], ["O", 0.5686, 0.0365, 0.4544], ["O", 0.3892, 0.5047, 0.7813], ["O", 0.912, 0.6425, 0.6337], ["O", 0.9078, 0.3608, 0.969], ["Nd", 0.4628, 0.0135, 0.8104], ["O", 0.9923, 0.492, 0.738], ["O", 0.8493, 0.6092, 0.819], ["Nd", 0.767, 0.5431, 0.8743], ["Nd", 0.285, 0.8413, 0.7522], ["Nd", 0.1572, 0.4249, 0.5811], ["O", 0.8498, 0.979, 0.624], ["Nd", 0.582, 0.3044, 0.8341], ["Nd", 0.1989, 0.5253, 0.7684], ["O", 0.843, 0.6409, 0.5316], ["O", 0.0897, 0.2118, 0.7608], ["Nd", 0.2867, 0.7831, 0.5728], ["Nd", 0.832, 0.9704, 0.6894], ["O", 0.6425, 0.5441, 0.6048], ["Nd", 0.3791, 0.1286, 0.587], ["O", 0.6952, 0.8066, 0.5869], ["Nd", 0.7149, 0.0142, 0.5811], ["O", 0.983, 0.1076, 0.6839], ["O", 0.6206, 0.3411, 0.764], ["O", 0.8714, 0.1255, 0.911], ["O", 0.1163, 0.1266, 0.9709], ["Nd", 0.4881, 0.0224, 0.6842], ["O", 0.5912, 0.6282, 0.8746], ["O", 0.1823, 0.6725, 0.7194], ["O", 0.5083, 0.6374, 0.6954], ["O", 0.6468, 0.1173, 0.8139], ["O", 0.0794, 0.0257, 0.6056], ["O", 0.4984, 0.3618, 0.6599], ["Nd", 0.6643, 0.2617, 0.6444], ["O", 0.4495, 0.0822, 0.7448], ["O", 0.4542, 0.4191, 0.8729], ["O", 0.9699, 0.5851, 0.4596], ["O", 0.2633, 0.6926, 0.7996], ["O", 0.3525, 0.9108, 0.9688], ["O", 0.6732, 0.1231, 0.691], ["O", 0.0815, 0.7039, 0.9594], ["Nd", 0.4957, 0.4559, 0.731], ["O", 0.401, 0.2145, 0.8202], ["Nd", 0.4729, 0.0954, 0.9217], ["O", 0.8632, 0.2874, 0.7622], ["O", 0.268, 0.9699, 0.8044], ["Nd", 0.9611, 0.1911, 0.6238], ["O", 0.8994, 0.6033, 0.9144], ["O", 0.4407, 0.7636, 0.5222], ["O", 0.8724, 0.0463, 0.528], ["O", 0.2683, 0.5935, 0.5602], ["O", 0.8165, 0.7029, 0.7376], ["O", 0.3737, 0.7685, 0.8752], ["O", 0.3224, 0.108, 0.6519], ["Nd", 0.0799, 0.1133, 0.9034], ["Nd", 0.8292, 0.5241, 0.5845], ["Nd", 0.6388, 0.7409, 0.5313], ["O", 0.4129, 0.3866, 0.9765], ["O", 0.1841, 0.7965, 0.6293], ["Nd", 0.0824, 0.0138, 0.5444], ["O", 0.4699, 0.4628, 0.5338], ["O", 0.5833, 0.468, 0.4607], ["O", 0.4379, 0.7026, 0.6133], ["O", 0.6605, 0.9675, 0.9352], ["Nd", 0.447, 0.4925, 0.598], ["O", 0.2968, 0.368, 0.7262], ["O", 0.0831, 0.3401, 0.8833], ["Nd", 0.5673, 0.806, 0.8999], ["O", 0.0137, 0.1222, 0.8361], ["O", 0.2813, 0.5043, 0.6369], ["O", 0.7907, 0.8461, 0.864], ["O", 0.5555, 0.0987, 0.6135], ["Nd", 0.0688, 0.5133, 0.9208], ["O", 0.2666, 0.5408, 0.9415], ["O", 0.9868, 0.8473, 0.6772], ["Nd", 0.9527, 0.7945, 0.911], ["Nd", 0.9872, 0.303, 0.7108], ["Nd", 0.881, 0.2573, 0.5296], ["Nd", 0.5679, 0.3226, 0.5053], ["Nd", 0.3087, 0.6812, 0.6674], ["O", 0.6398, 0.8698, 0.683], ["O", 0.6895, 0.4537, 0.94], ["O", 0.3532, 0.8716, 0.6904], ["Nd", 0.0312, 0.027, 0.7751], ["O", 0.7436, 0.2052, 0.4736], ["O", 0.29, 0.9796, 0.5473], ["O", 0.3216, 0.3117, 0.5906], ["O", 0.6111, 0.5861, 0.7717], ["O", 0.9197, 0.8977, 0.4437], ["Nd", 0.2845, 0.2107, 0.7666], ["O", 0.2095, 0.4204, 0.5137], ["O", 0.782, 0.2077, 0.5859], ["O", 0.4256, 0.1764, 0.5204], ["Nd", 0.7113, 0.1662, 0.7551], ["Nd", 0.1879, 0.8235, 0.8441], ["Nd", 0.6119, 0.7503, 0.7367], ["O", 0.6292, 0.9366, 0.5229], ["Nd", 0.751, 0.0046, 0.4765], ["Nd", 0.3294, 0.5683, 0.5018], ["O", 0.1669, 0.9822, 0.7314]]}, "structure_after_r2scan": {"lattice_angstrom": [[11.81, 0.0, 0.0], [0.0, 11.81, 0.0], [0.0, 0.0, 35.733]], "sites_fractional": [["In", 0.0304, 0.0175, 0.4182], ["In", 0.2478, 0.2399, 0.4073], ["In", 0.986, 0.4956, 0.4146], ["In", 0.2658, 0.77, 0.426], ["In", 0.4938, 0.9837, 0.4103], ["In", 0.7659, 0.2617, 0.4226], ["In", 0.4785, 0.4455, 0.418], ["In", 0.792, 0.7804, 0.4204], ["P", 0.1217, 0.3807, 0.3737], ["P", 0.3794, 0.1186, 0.3694], ["P", 0.1339, 0.872, 0.377], ["P", 0.3776, 0.6193, 0.3824], ["P", 0.6275, 0.3601, 0.3745], ["P", 0.88, 0.1257, 0.3785], ["P", 0.6386, 0.8685, 0.3745], ["P", 0.8743, 0.6335, 0.3733], ["In", 0.9975, 0.2501, 0.3322], ["In", 0.2475, 0.9953, 0.3307], ["In", 0.0035, 0.7535, 0.332], ["In", 0.2541, 0.5069, 0.3334], ["In", 0.5024, 0.2492, 0.3298], ["In", 0.7534, 0.0028, 0.3326], ["In", 0.5012, 0.7428, 0.3345], ["In", 0.7464, 0.5001, 0.333], ["P", 0.125, 0.125, 0.2892], ["P", 0.375, 0.375, 0.2892], ["P", 0.125, 0.625, 0.2892], ["P", 0.375, 0.875, 0.2892], ["P", 0.625, 0.125, 0.2892], ["P", 0.875, 0.375, 0.2892], ["P", 0.625, 0.625, 0.2892], ["P", 0.875, 0.875, 0.2892], ["In", 0.0, 0.0, 0.2479], ["In", 0.25, 0.25, 0.2479], ["In", 0.0, 0.5, 0.2479], ["In", 0.25, 0.75, 0.2479], ["In", 0.5, 0.0, 0.2479], ["In", 0.75, 0.25, 0.2479], ["In", 0.5, 0.5, 0.2479], ["In", 0.75, 0.75, 0.2479], ["P", 0.125, 0.375, 0.2066], ["P", 0.375, 0.125, 0.2066], ["P", 0.125, 0.875, 0.2066], ["P", 0.375, 0.625, 0.2066], ["P", 0.625, 0.375, 0.2066], ["P", 0.875, 0.125, 0.2066], ["P", 0.625, 0.875, 0.2066], ["P", 0.875, 0.625, 0.2066], ["In", 0.0, 0.25, 0.1652], ["In", 0.25, 0.0, 0.1652], ["In", 0.0, 0.75, 0.1652], ["In", 0.25, 0.5, 0.1652], ["In", 0.5, 0.25, 0.1652], ["In", 0.75, 0.0, 0.1652], ["In", 0.5, 0.75, 0.1652], ["In", 0.75, 0.5, 0.1652], ["P", 0.125, 0.125, 0.1239], ["P", 0.375, 0.375, 0.1239], ["P", 0.125, 0.625, 0.1239], ["P", 0.375, 0.875, 0.1239], ["P", 0.625, 0.125, 0.1239], ["P", 0.875, 0.375, 0.1239], ["P", 0.625, 0.625, 0.1239], ["P", 0.875, 0.875, 0.1239], ["In", 0.9904, 0.0069, 0.0808], ["In", 0.2477, 0.2527, 0.0812], ["In", 0.0, 0.5001, 0.0797], ["In", 0.244, 0.754, 0.0823], ["In", 0.498, 0.0039, 0.0803], ["In", 0.7517, 0.247, 0.0799], ["In", 0.5004, 0.505, 0.081], ["In", 0.7434, 0.7499, 0.0793], ["P", 0.128, 0.376, 0.0358], ["P", 0.3706, 0.1301, 0.0382], ["P", 0.1221, 0.8856, 0.0414], ["P", 0.3655, 0.6287, 0.0399], ["P", 0.6406, 0.39, 0.0407], ["P", 0.8569, 0.1107, 0.0339], ["P", 0.6173, 0.8777, 0.0352], ["P", 0.8681, 0.6202, 0.0363], ["In", 0.9997, 0.2363, 0.999], ["In", 0.2278, 0.0196, 0.9958], ["In", 0.9875, 0.7667, 0.0024], ["In", 0.2778, 0.4819, 0.9944], ["In", 0.504, 0.2687, 0.0049], ["In", 0.7428, 0.9638, 0.9815], ["In", 0.4519, 0.7875, 0.9994], ["In", 0.7782, 0.4792, 0.9881], ["Nd", 0.4863, 0.5075, 0.925], ["Nd", 0.6049, 0.7151, 0.6374], ["O", 0.2928, 0.1527, 0.9009], ["O", 0.6168, 0.2014, 0.8868], ["Nd", 0.7823, 0.5295, 0.4819], ["O", 0.7501, 0.3997, 0.838], ["Nd", 0.735, 0.0327, 0.8682], ["O", 0.1151, 0.678, 0.8833], ["O", 0.7471, 0.4028, 0.5305], ["Nd", 0.2504, 0.2394, 0.4989], ["O", 0.8772, 0.8581, 0.9673], ["Nd", 0.1883, 0.9681, 0.6695], ["O", 0.3549, 0.3354, 0.4434], ["O", 0.8344, 0.2978, 0.6744], ["O", 0.1493, 0.1351, 0.4436], ["O", 0.8574, 0.4001, 0.438], ["Nd", 0.446, 0.9616, 0.5026], ["O", 0.8296, 0.9783, 0.7631], ["O", 0.049, 0.8486, 0.7924], ["Nd", 0.0177, 0.2917, 0.8185], ["O", 0.1957, 0.3675, 0.8078], ["Nd", 0.867, 0.8026, 0.7969], ["O", 0.5931, 0.1817, 0.9647], ["O", 0.0997, 0.2751, 0.6611], ["O", 0.9708, 0.4017, 0.5763], ["Nd", 0.4414, 0.6482, 0.8196], ["Nd", 0.0025, 0.7378, 0.4986], ["Nd", 0.9895, 0.8213, 0.618], ["O", 0.1967, 0.7091, 0.4749], ["Nd", 0.2891, 0.3092, 0.8617], ["O", 0.5332, 0.9757, 0.8689], ["O", 0.4852, 0.8054, 0.7812], ["Nd", 0.291, 0.3072, 0.6621], ["Nd", 0.9795, 0.6616, 0.7023], ["O", 0.0747, 0.8209, 0.553], ["Nd", 0.2502, 0.7461, 0.93], ["O", 0.4619, 0.7004, 0.9487], ["Nd", 0.7433, 0.2587, 0.9318], ["O", 0.3761, 0.8963, 0.4438], ["O", 0.093, 0.2073, 0.5359], ["O", 0.1126, 0.9121, 0.8995], ["Nd", 0.7905, 0.4696, 0.7766], ["O", 0.7307, 0.7309, 0.4716], ["O", 0.5771, 0.0314, 0.4573], ["O", 0.4017, 0.5097, 0.7787], ["O", 0.9228, 0.646, 0.6373], ["O", 0.8918, 0.3515, 0.9698], ["Nd", 0.4717, 0.0053, 0.8068], ["O", 0.9795, 0.4949, 0.7404], ["O", 0.8391, 0.6182, 0.8152], ["Nd", 0.7598, 0.5643, 0.8695], ["Nd", 0.276, 0.8373, 0.7531], ["Nd", 0.1664, 0.4239, 0.5779], ["O", 0.854, 0.9677, 0.6312], ["Nd", 0.5789, 0.297, 0.8293], ["Nd", 0.2145, 0.5187, 0.7666], ["O", 0.8487, 0.6447, 0.5342], ["O", 0.0969, 0.2181, 0.7613], ["Nd", 0.2845, 0.7829, 0.573], ["Nd", 0.8235, 0.9337, 0.6965], ["O", 0.6497, 0.544, 0.6096], ["Nd", 0.3894, 0.1259, 0.5885], ["O", 0.6947, 0.8049, 0.5891], ["Nd", 0.726, 0.0055, 0.5853], ["O", 0.9508, 0.0951, 0.7023], ["O", 0.6245, 0.3293, 0.7638], ["O", 0.8638, 0.1274, 0.907], ["O", 0.1077, 0.1243, 0.9694], ["Nd", 0.4925, 0.0122, 0.6861], ["O", 0.5795, 0.6377, 0.8736], ["O", 0.1827, 0.6632, 0.7184], ["O", 0.5005, 0.6274, 0.6928], ["O", 0.6528, 0.1143, 0.8126], ["O", 0.0823, 0.0244, 0.6136], ["O", 0.5032, 0.3561, 0.6576], ["Nd", 0.6672, 0.2465, 0.6483], ["O", 0.4481, 0.0707, 0.7445], ["O", 0.4486, 0.4155, 0.8709], ["O", 0.9666, 0.5874, 0.4628], ["O", 0.2579, 0.6862, 0.8002], ["O", 0.3367, 0.8989, 0.9697], ["O", 0.6694, 0.1062, 0.6936], ["O", 0.0764, 0.7019, 0.9585], ["Nd", 0.5044, 0.4464, 0.7287], ["O", 0.3993, 0.2015, 0.8182], ["Nd", 0.4794, 0.1, 0.9165], ["O", 0.8717, 0.2794, 0.7706], ["O", 0.2867, 0.9538, 0.8056], ["Nd", 0.9502, 0.1581, 0.6409], ["O", 0.8967, 0.6008, 0.9116], ["O", 0.442, 0.7681, 0.5253], ["O", 0.874, 0.0471, 0.5357], ["O", 0.2422, 0.6006, 0.5591], ["O", 0.819, 0.7458, 0.7314], ["O", 0.3606, 0.7687, 0.8749], ["O", 0.3349, 0.1006, 0.6526], ["Nd", 0.0859, 0.1093, 0.9], ["Nd", 0.8358, 0.5375, 0.5883], ["Nd", 0.6379, 0.7469, 0.5329], ["O", 0.4167, 0.3911, 0.9743], ["O", 0.1944, 0.7981, 0.6304], ["Nd", 0.087, 0.02, 0.5525], ["O", 0.4726, 0.4663, 0.5396], ["O", 0.5862, 0.4614, 0.4638], ["O", 0.4306, 0.6914, 0.6125], ["O", 0.6473, 0.9581, 0.9329], ["Nd", 0.4565, 0.4818, 0.6046], ["O", 0.3148, 0.3542, 0.7255], ["O", 0.0924, 0.3396, 0.8823], ["Nd", 0.5399, 0.8055, 0.9002], ["O", 0.044, 0.1151, 0.8349], ["O", 0.278, 0.4929, 0.6369], ["O", 0.8196, 0.8526, 0.861], ["O", 0.5668, 0.0935, 0.6125], ["Nd", 0.0698, 0.5171, 0.9142], ["O", 0.2591, 0.5422, 0.9398], ["O", 0.006, 0.8485, 0.6817], ["Nd", 0.9531, 0.7919, 0.9091], ["Nd", 0.9872, 0.3105, 0.7155], ["Nd", 0.8852, 0.2584, 0.5412], ["Nd", 0.5709, 0.3294, 0.5098], ["Nd", 0.3078, 0.673, 0.6671], ["O", 0.6312, 0.859, 0.6833], ["O", 0.6785, 0.46, 0.9392], ["O", 0.3515, 0.8606, 0.6922], ["Nd", 0.0262, 0.0374, 0.7653], ["O", 0.7504, 0.2062, 0.4781], ["O", 0.2927, 0.9836, 0.5512], ["O", 0.3205, 0.3026, 0.5934], ["O", 0.6298, 0.5689, 0.7623], ["O", 0.9136, 0.8994, 0.4499], ["Nd", 0.2904, 0.1946, 0.7634], ["O", 0.2239, 0.4135, 0.5153], ["O", 0.7974, 0.199, 0.5961], ["O", 0.4293, 0.1741, 0.5215], ["Nd", 0.7268, 0.1605, 0.7542], ["Nd", 0.1837, 0.8292, 0.8416], ["Nd", 0.6057, 0.7363, 0.735], ["O", 0.6345, 0.9393, 0.5263], ["Nd", 0.759, 0.013, 0.4825], ["Nd", 0.3308, 0.569, 0.5064], ["O", 0.1886, 0.0035, 0.7325]]}, "definitions": "The barrier for holes is the channel's valence edge less the insulator's, and that for electrons is the insulator's conduction edge less the channel's. By our own rule, the glass's valence edge passes over one filled level for every 20 anions, which in oxides usually puts it 0.2 to 0.7 eV under the highest, and with nitrogen can put it further. Its conduction edge passes over up to as many empty levels that are spread over fewer than ten atoms.", "run_times": ["r²SCAN and HSE06 on the channel's crystal in our DFT code (8 atoms): 28 s on 16 vCPUs (AMD EPYC).", "melt, quench and vibrations of the glass with PET-MAD, 6 runs (95 atoms): 1,860 to 2,078 s each on 4 vCPUs (AMD EPYC).", "r²SCAN relaxation of the glass in our DFT code, 6 runs (95 atoms): 143 to 691 s each on 16 vCPUs (AMD EPYC, Intel Xeon).", "levels of the glass in our DFT code, once with HSE06 and twice with dielectric-dependent PBE0, 6 runs (95 atoms): 255 to 420 s each on 16 vCPUs (AMD EPYC, Intel Xeon).", "melt and quench of the insulator on the channel with PET-MAD, 10 runs (230 atoms): 624 to 1,561 s each on 16 vCPUs (AMD EPYC, Intel Xeon).", "r²SCAN relaxation of the stack in our DFT code, 10 runs (230 atoms): 299 to 681 s each on 16 vCPUs (AMD EPYC, Intel Xeon)."]}